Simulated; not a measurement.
{"formula": "La2Ru3", "space_group": "Fdd2", "property": "relaxed structure and formation energy", "method": {"name": "r²SCAN", "program": "dft", "known_error": "On alloys and other crystals with few anions or none in our tests, it missed measured formation enthalpies by 0.05 eV per atom and volumes by 1.5% on average. Its competing phases and elements may have used any of our builds. Put on one zero, their energies agreed within 0.13 meV per atom in nine of ten, but about one magnetic run in fifty ended in another state."}, "notes": ["A learned potential took the relaxation's first steps, and DFT finished it. No distortion of lower symmetry was looked for, except any that an order of spins or orbitals brings, so the crystal may be unstable against one.", "The hull is built from a list of measured and predicted phases of these elements, in the same method. Most of those were relaxed by a learned potential and then loosely by DFT, which in a few left the potential's cell as it was.", "In our tests the cohesive energies of 22 transition metals missed by 0.4 eV per atom on average, and a compound carries its elements' errors in proportion.", "The states at the Fermi level are averaged over about 0.1 eV.", "A label such as Ru1 counts that element's sites, in the structure's order.", "The formation energy is relative to double hcp La and hcp Ru."], "structure": {"cell": {"a": 10.444, "b": 15.145, "c": 5.643}, "sites": [["La", "16b", 0.0842, 0.2045, 0], ["Ru", "8a", 0, 0, 0.268], ["Ru", "16b", 0.094, 0.1288, 0.4605]], "relaxed_in": "r²SCAN", "before_relaxation": {"source": "a calculated one from the Alexandria database", "space_group": "Fdd2", "cell": {"a": 10.405, "b": 15.372, "c": 5.625}, "sites": [["La", "16b", 0.0842, 0.2031, 0], ["Ru", "8a", 0, 0, 0.2648], ["Ru", "16b", 0.0918, 0.1285, 0.4659]]}}, "values": {"formation_energy_eV_per_atom": -0.168, "energy_above_hull_meV_per_atom": 27, "cohesive_energy_eV_per_atom": 5.52, "band_gap_eV": 0.0, "states_at_fermi_level_per_eV_per_atom": 0.44, "unenhanced_sommerfeld_coefficient_mJ_per_K2_per_mol_of_atoms": 1.04, "density_g_per_cm3": 8.65, "volume_Å3_per_atom": 22.31, "magnetic_order": "none", "dimensions_of_bonding": 3, "is_polar": true, "nearest_neighbours_Å": {"Ru–Ru": 2.44, "La–Ru": 2.84}, "neighbours": {"La": "10 Ru at 2.84 to 3.56 Å and 5 La (2 at 3.60, 1 at 3.73 and 2 at 3.82 Å)", "Ru1": "4 Ru (2 at 2.44 and 2 at 2.48 Å) and 8 La (2 at 3.30, 2 at 3.47 and 4 at 3.56 Å) [distorted icosahedron]", "Ru2": "4 Ru (1 at 2.44, 1 at 2.48 and 2 at 2.97 Å, the nearest two 156° apart) and 6 La at 2.84 to 3.41 Å"}, "lowest_mixture_of_other_formulas": [{"formula": "LaRu", "space_group": "P6_3/mmc", "share_of_atoms": 0.8, "formation_energy_eV_per_atom": -0.244, "structure_is_from": "OQMD"}, {"formula": "Ru", "share_of_atoms": 0.2}], "energy_above_that_mixture_meV_per_atom": 27}, "notes_on_the_results": {"notes": ["Another structure of this formula, one from Alexandria in space group Cmce, lies 14 meV per atom below the crystal. That structure has a formation energy of −0.183 eV per atom and 21.9 Å³ per atom, and is listed with 10 atoms in its primitive cell. On its own mesh of k-points, that structure's gap is zero in r²SCAN.", "No lower state came from starting with parallel spins."]}, "run_times": {"relaxation_and_ground_state": ["The learned potential PET-MAD, first guess at the structure, which DFT may not use (10 atoms): 9 s on 4 vCPUs (Intel Xeon).", "r²SCAN single point, 5 runs (10 atoms): from 28 s (160 k-points, light settings) to 78 s (480 k-points) on 4 vCPUs (Intel Xeon), summing to 4.1 min.", "r²SCAN relaxation (10 atoms, 192 k-points, 6 steps): 29 s on 16 vCPUs (Intel Xeon).", "r²SCAN single point with band energies (10 atoms, 240 k-points, bands at 200 k-points): 15 s on 16 vCPUs (AMD EPYC).", "Together these used 29 vCPU-minutes."]}}